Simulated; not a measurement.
{"material": "amorphous SiO₂/largely crystalline HfO₂ with an oxide layer of Ti, at 10.9×10¹⁴ cations/cm²", "family": "thinner and thicker dipole layers between amorphous silica and largely crystalline hafnia", "design": {"dopant": "Ti", "codopant": null, "share": 50, "cations": 12}, "added_cations_1e14_per_cm2": {"Ti": 10.88}, "method": "Learned potentials made this structure. NEP89 quenched the two films, and PET-MAD relaxed them, and then, with every mass set to 25 u, melted the middle of the stack at 5000 K, held it at 3200 K for 4.5 ps, cooled it to 1400 K in 9 ps and then to 100 K, and relaxed it. r²SCAN at 500 eV (PAW, Γ point, dipole correction) then relaxed it for up to 12 steps, towards 0.12 eV/Å. Atoms tagged 0 stayed where the potentials put them, and those tagged 2 moved as one body. The undoped stacks' and crystalline oxides' values were calculated beforehand in the DFT code, with the same PAW files. A threshold shift is the vacuum step of a blank, which is the same stack with a layer of HfO₂, less this stack's. The blank's layer has as many cations as this one. What HSE06 adds to the blank is taken from a blank with eight. No cell was tested for whether bonds still join the silica to the hafnia.", "check_against_measurements": "At this dose the method failed its check. With La, Al and Y, mean shifts from the blank were 0.37 V off, where predicting no shift gives 0.29, though the three came out in the measured order. From the stack with no layer, which wasn't the check's zero, they were 0.20 V off. The measured values were interpolated or scaled from other doses, and the other elements and quantities are unchecked at this one. Measured with Ti alone, in other stacks: about +0.25 V for 1 nm of its oxide (Maeng et al., Applied Physics Letters 96, 082905, 2010).", "limits": "There is no silicon channel, gate metal or fixed charge, and the layer was put at the interface by hand. The potentials have no explicit long-range electrostatics. PET-MAD's energies favour large dipoles more than r²SCAN's do, so it probably exaggerates differences between layers. The slab's free faces can set its gap. The melt's height is fixed by an assumed volume for each oxide, which the added thickness mostly repeats.", "note": "This is one small glass. Its step scatters from glass to glass by 0.6 to 1.2 V, depending on the layer, so only the mean of many is a prediction. A state's shares are as the DFT code divides it among the atoms, and another division would give other shares.", "zero_of_the_shifts": "The blank only adds HfO₂ to HfO₂, which should shift nothing, yet its vacuum step lies 0.41 ± 0.05 V from that of the stack with no layer, for an unknown cause. So the zero of these shifts is unsure by about that much, and those from the blank were mostly more negative than the measured ones. This layer's mean shift is negative from the blank and positive from the stack with no layer, so the calculation doesn't show which way it moves a threshold.", "threshold_shift_of_all_cells_V": {"mean": -0.198, "standard_error": 0.073, "cells": 126, "mean_from_the_stack_with_no_layer": 0.211}, "r2SCAN": {"vacuum_step_hafnia_less_silica_eV": -1.367, "slab_gap_eV": 3.082, "highest_filled_state_shares": {"O": 0.95, "Si": 0.0, "Hf": 0.05, "Ti": 0.0}, "lowest_empty_state_shares": {"O": 0.21, "Si": 0.0, "Hf": 0.03, "Ti": 0.76}, "threshold_shift_V": -0.426, "largest_force_left_eV_per_angstrom": 0.101, "dopants": {"Ti": {"effective_coordination_number": 4.39, "oxygen_bond_angstrom": 1.87, "share_of_its_oxygens_on_Si": 0.29, "share_of_its_oxygens_on_Hf": 0.4}}, "Si_O_Si_bridges": 43, "oxygens_on_one_Si": 10, "O_O_bonds": 0}, "structure_from_the_learned_potentials": {"cell_angstrom": [10.5, 10.5, 30.0], "elements": "O O O O O O Si Si Si O O O Si O Si Si Si Si O O O O O Si O O O Si O O Si O O O Si O O O Si O O Si O O O O O Si Si O Si O O O O O Si O O Si O Si O Si Si Si O O Si O O O O Hf Hf O Hf Hf O O Hf O O O Hf O O O O O O O Hf O Hf O O O O O Hf Hf O O O Hf Hf Hf O Hf O Hf O O O Hf O Hf O O O O O Hf O O O O O Hf O O Hf O Hf O O O Hf O O Hf Hf O Ti O O O Ti Ti Ti O O O Ti O O Ti O O O Ti O O O O O O O O O Ti Ti O Ti Ti O Ti O O", "tags": "110011000000110100011000011101011011011011000001000010111000010101010111122221121222212121222121212221222112111121121212212111122212111111112212111111111111111111111111111111111111", "positions_angstrom": [[1.24, 2.603, 16.169], [9.19, 5.953, 10.036], [2.245, 6.961, 5.968], [9.739, 0.756, 5.181], [9.749, 1.227, 9.606], [7.818, 9.986, 9.338], [4.377, 3.445, 6.749], [8.325, 4.834, 6.529], [2.793, 5.748, 6.896], [3.972, 4.904, 6.117], [1.731, 2.239, 8.819], [9.006, 8.667, 5.509], [5.385, 1.1, 11.982], [5.663, 0.21, 13.306], [6.05, 4.673, 8.757], [9.026, 9.315, 13.048], [5.438, 9.182, 6.585], [8.047, 7.608, 6.306], [8.058, 1.578, 6.952], [1.197, 1.718, 11.296], [4.903, 8.033, 13.213], [2.16, 9.079, 7.718], [0.265, 2.458, 6.758], [9.608, 6.411, 8.54], [4.755, 3.789, 8.309], [6.291, 2.464, 12.11], [2.987, 5.035, 10.388], [9.254, 10.271, 10.076], [3.973, 8.956, 5.91], [1.06, 5.719, 12.109], [6.451, 1.424, 6.829], [6.846, 4.591, 13.767], [2.46, 3.529, 12.621], [10.213, 9.863, 7.388], [8.763, 4.392, 10.354], [10.176, 3.625, 9.985], [1.187, 9.284, 5.31], [5.441, 5.916, 9.58], [2.368, 1.921, 12.403], [9.506, 5.06, 7.642], [7.299, 4.059, 9.668], [2.503, 4.96, 11.941], [5.422, 9.258, 8.228], [1.712, 4.614, 7.368], [3.032, 2.526, 6.635], [6.487, 8.022, 6.179], [5.645, 2.652, 6.117], [3.854, 6.262, 9.718], [9.346, 2.083, 6.091], [3.34, 6.514, 8.208], [2.411, 8.58, 6.182], [6.914, 4.845, 7.376], [3.792, 6.583, 19.163], [8.411, 7.38, 7.915], [0.086, 9.341, 9.797], [9.049, 10.155, 11.672], [0.487, 2.216, 9.932], [0.404, 7.352, 8.311], [8.251, 6.157, 5.592], [1.647, 2.975, 7.39], [6.047, 0.08, 6.026], [3.676, 7.457, 12.392], [5.942, 1.275, 8.362], [7.443, 3.348, 12.897], [10.173, 9.781, 5.767], [6.222, 10.376, 9.183], [8.738, 3.546, 5.608], [5.692, 0.155, 10.68], [0.667, 8.96, 8.332], [3.739, 7.523, 10.757], [2.292, 8.1, 12.973], [3.812, 1.452, 11.851], [6.999, 4.157, 19.052], [2.019, 4.524, 23.287], [9.016, 4.517, 23.293], [0.267, 0.382, 22.995], [0.272, 7.107, 24.388], [7.212, 8.064, 20.641], [5.548, 6.922, 20.964], [7.27, 5.633, 23.008], [9.058, 0.237, 19.606], [7.27, 0.384, 23.002], [5.522, 5.963, 24.819], [0.252, 3.104, 22.804], [3.768, 1.854, 24.388], [9.076, 4.194, 21.168], [2.017, 0.714, 24.805], [3.851, 4.092, 19.27], [5.516, 3.152, 24.772], [2.018, 9.474, 21.126], [2.027, 8.407, 24.751], [3.786, 8.356, 22.8], [0.264, 1.855, 24.387], [8.911, 7.038, 20.531], [3.777, 7.109, 24.387], [7.646, 1.663, 19.049], [9.023, 8.404, 24.765], [0.158, 1.405, 18.934], [2.023, 5.967, 24.811], [2.011, 3.154, 24.754], [5.523, 9.769, 23.283], [0.119, 7.98, 20.74], [9.019, 0.709, 24.813], [3.772, 0.384, 22.993], [5.527, 8.405, 24.763], [7.426, 3.029, 20.723], [5.726, 0.458, 19.362], [5.522, 4.518, 23.296], [5.37, 9.754, 17.573], [3.799, 2.721, 20.737], [1.904, 1.738, 20.864], [5.474, 5.487, 19.528], [5.514, 0.709, 24.811], [3.089, 9.046, 18.858], [1.831, 6.906, 20.703], [7.266, 1.855, 24.395], [8.374, 2.297, 13.735], [9.018, 9.768, 23.286], [5.318, 9.479, 20.915], [9.025, 5.962, 24.817], [3.776, 3.105, 22.807], [0.133, 9.298, 19.127], [3.774, 5.631, 23.003], [1.955, 0.238, 19.417], [6.667, 2.152, 15.577], [9.117, 1.659, 21.02], [8.974, 1.742, 16.699], [9.01, 3.152, 24.771], [7.264, 3.102, 22.81], [2.021, 9.773, 23.28], [9.066, 9.496, 21.206], [0.269, 5.63, 23.002], [3.677, 8.086, 20.61], [3.789, 1.05, 19.512], [0.246, 2.943, 20.717], [2.179, 5.184, 17.192], [5.589, 4.292, 21.196], [7.34, 9.63, 19.332], [2.13, 5.362, 19.336], [9.56, 4.198, 16.94], [0.266, 8.354, 22.802], [7.275, 7.109, 24.394], [7.315, 2.999, 17.343], [7.276, 8.353, 22.805], [10.304, 8.243, 17.349], [7.54, 8.658, 13.172], [1.249, 8.819, 16.492], [3.572, 5.865, 12.789], [5.327, 0.925, 16.167], [6.821, 8.494, 17.258], [0.074, 2.683, 17.427], [6.6, 7.222, 18.602], [0.46, 6.669, 18.321], [5.6, 1.852, 17.748], [3.046, 5.937, 15.796], [3.591, 7.529, 16.321], [6.439, 7.563, 15.623], [6.105, 9.086, 14.09], [0.677, 3.855, 18.909], [2.26, 0.472, 17.35], [4.56, 5.128, 15.33], [0.244, 5.586, 16.714], [1.989, 4.264, 21.133], [6.819, 10.204, 15.544], [8.612, 9.002, 17.251], [5.715, 1.814, 20.872], [9.758, 6.913, 16.125], [10.002, 8.031, 13.092], [1.991, 1.202, 13.791], [1.342, 6.0, 14.936], [6.909, 4.813, 16.571], [6.282, 5.615, 15.176], [2.535, 1.285, 15.558], [9.276, 10.288, 14.309], [3.065, 9.197, 16.961], [0.917, 7.002, 13.374], [3.837, 10.203, 15.548], [8.236, 1.093, 15.082], [4.016, 2.184, 15.6], [8.49, 4.082, 11.901]]}, "structure_after_r2SCAN": {"cell_angstrom": [10.5, 10.5, 30.0], "elements": "O O O O O O Si Si Si O O O Si O Si Si Si Si O O O O O Si O O O Si O O Si O O O Si O O O Si O O Si O O O O O Si Si O Si O O O O O Si O O Si O Si O Si Si Si O O Si O O O O Hf Hf O Hf Hf O O Hf O O O Hf O O O O O O O Hf O Hf O O O O O Hf Hf O O O Hf Hf Hf O Hf O Hf O O O Hf O Hf O O O O O Hf O O O O O Hf O O Hf O Hf O O O Hf O O Hf Hf O Ti O O O Ti Ti Ti O O O Ti O O Ti O O O Ti O O O O O O O O O Ti Ti O Ti Ti O Ti O O", "tags": "110011000000110100011000011101011011011011000001000010111000010101010111122221121222212121222121212221222112111121121212212111122212111111112212111111111111111111111111111111111111", "positions_angstrom": [[1.035, 2.717, 16.052], [9.169, 5.958, 10.029], [2.245, 6.961, 5.968], [9.739, 0.756, 5.181], [9.724, 1.227, 9.52], [7.796, 9.98, 9.317], [4.377, 3.445, 6.749], [8.325, 4.834, 6.529], [2.793, 5.748, 6.896], [3.972, 4.904, 6.117], [1.731, 2.239, 8.819], [9.006, 8.667, 5.509], [5.314, 1.139, 11.953], [5.543, 0.273, 13.302], [6.05, 4.673, 8.757], [8.892, 9.346, 12.983], [5.438, 9.182, 6.585], [8.047, 7.608, 6.306], [8.058, 1.578, 6.952], [1.131, 1.681, 11.25], [4.757, 8.064, 13.183], [2.16, 9.079, 7.718], [0.265, 2.458, 6.758], [9.608, 6.411, 8.54], [4.755, 3.789, 8.309], [6.225, 2.499, 12.074], [3.007, 5.038, 10.379], [9.235, 10.284, 10.036], [3.973, 8.956, 5.91], [0.921, 5.734, 11.934], [6.451, 1.424, 6.829], [6.688, 4.648, 13.707], [2.342, 3.56, 12.551], [10.213, 9.863, 7.388], [8.738, 4.403, 10.359], [10.139, 3.614, 9.994], [1.187, 9.284, 5.31], [5.45, 5.923, 9.579], [2.289, 1.949, 12.342], [9.506, 5.06, 7.642], [7.288, 4.045, 9.661], [2.374, 4.991, 11.872], [5.422, 9.258, 8.228], [1.712, 4.614, 7.368], [3.032, 2.526, 6.635], [6.487, 8.022, 6.179], [5.645, 2.652, 6.117], [3.863, 6.266, 9.709], [9.346, 2.083, 6.091], [3.34, 6.514, 8.208], [2.411, 8.58, 6.182], [6.914, 4.845, 7.376], [3.577, 6.676, 19.037], [8.411, 7.38, 7.915], [0.075, 9.351, 9.791], [9.016, 10.212, 11.632], [0.45, 2.21, 9.893], [0.404, 7.352, 8.311], [8.251, 6.157, 5.592], [1.647, 2.975, 7.39], [6.047, 0.08, 6.026], [3.527, 7.528, 12.344], [5.942, 1.275, 8.362], [7.344, 3.406, 12.875], [10.173, 9.781, 5.767], [6.206, 10.379, 9.185], [8.738, 3.546, 5.608], [5.664, 0.177, 10.677], [0.667, 8.96, 8.332], [3.707, 7.537, 10.721], [2.129, 8.208, 12.82], [3.744, 1.5, 11.808], [6.774, 4.232, 18.93], [1.782, 4.612, 23.157], [8.779, 4.606, 23.163], [0.03, 0.47, 22.865], [0.035, 7.195, 24.258], [6.992, 8.155, 20.523], [5.33, 7.012, 20.836], [7.033, 5.721, 22.878], [8.827, 0.308, 19.459], [7.033, 0.472, 22.872], [5.284, 6.052, 24.689], [0.014, 3.192, 22.674], [3.531, 1.942, 24.258], [8.848, 4.274, 21.03], [1.78, 0.802, 24.675], [3.631, 4.187, 19.125], [5.279, 3.24, 24.642], [1.789, 9.563, 21.008], [1.79, 8.495, 24.621], [3.549, 8.444, 22.67], [0.026, 1.944, 24.257], [8.682, 7.127, 20.423], [3.54, 7.198, 24.257], [7.416, 1.748, 18.928], [8.786, 8.493, 24.635], [-0.051, 1.481, 18.832], [1.786, 6.056, 24.681], [1.774, 3.242, 24.624], [5.286, 9.857, 23.153], [-0.104, 8.058, 20.627], [8.782, 0.797, 24.683], [3.535, 0.472, 22.863], [5.29, 8.494, 24.633], [7.2, 3.108, 20.596], [5.481, 0.552, 19.25], [5.285, 4.606, 23.166], [5.13, 9.827, 17.468], [3.566, 2.828, 20.605], [1.676, 1.826, 20.761], [5.261, 5.576, 19.393], [5.277, 0.797, 24.681], [2.895, 9.147, 18.758], [1.62, 6.997, 20.583], [7.029, 1.944, 24.265], [8.28, 2.373, 13.732], [8.781, 9.856, 23.156], [5.08, 9.581, 20.805], [8.788, 6.05, 24.687], [3.539, 3.193, 22.676], [-0.071, 9.37, 19.019], [3.537, 5.719, 22.873], [1.737, 0.328, 19.33], [6.505, 2.204, 15.469], [8.892, 1.736, 20.879], [8.79, 1.753, 16.628], [8.773, 3.24, 24.641], [7.027, 3.19, 22.68], [1.784, 9.861, 23.15], [8.834, 9.586, 21.067], [0.032, 5.718, 22.872], [3.46, 8.163, 20.497], [3.55, 1.179, 19.358], [0.015, 3.03, 20.589], [1.928, 5.329, 17.066], [5.346, 4.386, 21.06], [7.089, 9.721, 19.212], [1.923, 5.46, 19.212], [9.259, 4.214, 16.878], [0.029, 8.443, 22.672], [7.038, 7.197, 24.264], [7.135, 3.089, 17.226], [7.039, 8.442, 22.675], [10.083, 8.308, 17.285], [7.388, 8.719, 13.051], [1.025, 8.827, 16.424], [3.328, 5.955, 12.799], [5.136, 1.006, 16.054], [6.63, 8.618, 17.178], [-0.127, 2.726, 17.322], [6.407, 7.312, 18.486], [0.197, 6.724, 18.264], [5.392, 1.931, 17.618], [2.778, 6.054, 15.645], [3.358, 7.636, 16.158], [6.264, 7.644, 15.545], [5.986, 9.109, 14.044], [0.48, 3.933, 18.758], [1.987, 0.523, 17.227], [4.312, 5.241, 15.208], [-0.051, 5.638, 16.674], [1.763, 4.354, 20.996], [6.649, 10.236, 15.507], [8.423, 9.148, 17.201], [5.476, 1.908, 20.744], [9.441, 6.944, 16.114], [9.835, 8.038, 13.026], [1.868, 1.236, 13.718], [1.056, 6.117, 14.808], [6.599, 4.89, 16.489], [6.038, 5.699, 15.074], [2.349, 1.386, 15.482], [9.113, 10.301, 14.262], [2.857, 9.286, 16.868], [0.785, 7.037, 13.194], [3.627, 10.31, 15.473], [8.07, 1.119, 15.023], [3.832, 2.287, 15.511], [8.426, 4.133, 11.906]]}, "run_times": ["melt and quench of 2 cells with the learned potential PET-MAD, 64 runs (180 atoms): 2,387 to 5,662 s each on 4 vCPUs (AMD EPYC, Intel Xeon).", "r²SCAN relaxation, 128 runs (180 atoms): 97 to 650 s each on 16 vCPUs (AMD EPYC, Intel Xeon).", "HSE06 single point, 4 runs (180 atoms): 464 to 600 s each on 16 vCPUs (AMD EPYC)."]}